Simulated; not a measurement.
{"formula": "YSc4Sb5", "space_group": "Immm", "property": "band gap", "method": {"name": "HSE06, without phonons or spin–orbit coupling, but for the values that name the coupling", "program": "dft", "known_error": "In our tests HSE06 closed several narrow gaps, of up to 0.3 eV, and an optical one of 0.75 eV. A zero can also be false where the real crystal has a lower symmetry."}, "values": {"band_gap_eV": 0.0, "band_gap_with_spin_orbit_eV": 0.0}, "structure": {"cell": {"a": 4.19, "b": 5.945, "c": 20.922}, "sites": [["Y", "2a", 0, 0, 0], ["Sc", "4i", 0, 0, 0.2029], ["Sc", "4i", 0, 0, 0.3997], ["Sb", "2d", 0.5, 0, 0.5], ["Sb", "4j", 0.5, 0, 0.1059], ["Sb", "4j", 0.5, 0, 0.301]], "relaxed_in": "r²SCAN+rVV10", "starting_structure": "a calculated one from the Alexandria database"}, "ground_state": {"method": "r²SCAN+rVV10", "program": "dft", "energy_above_hull_meV_per_atom": 14, "band_gap_eV": 0.0, "band_gap_with_spin_orbit_eV": 0.0, "magnetic_order": "none"}, "notes_on_the_results": {"notes": ["When HSE06 is made self-consistent with spin–orbit coupling, there is still no gap."]}, "run_times": {"this_property": ["HSE06 single point with band energies (10 atoms, 64 k-points, bands at 2 k-points): 33 s on 16 vCPUs (AMD EPYC).", "r²SCAN+SOC single point with band energies (10 atoms, 120 k-points, with a search for the band edges over many further k-points): 17 s on 16 vCPUs (AMD EPYC).", "HSE06+SOC single point with band energies (10 atoms, 64 k-points, bands at 2 k-points): 2.6 min on 32 vCPUs (AMD EPYC).", "r²SCAN single point, 2 runs (10 atoms): 7 s (40 k-points) and 19 s (336 k-points) on 4 vCPUs (AMD EPYC).", "r²SCAN single point with band energies (10 atoms, 240 k-points, bands at 185 k-points): 12 s on 16 vCPUs (AMD EPYC).", "Together these used 1.7 vCPU-hours."]}}